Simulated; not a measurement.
{"formula": "Ba2LaWO6", "space_group": "P2_1/c", "property": "orbital make-up of the electronic states", "method": {"name": "r²SCAN+U (U = 3 eV on W), with Löwdin's projections of the states", "program": "our DFT code", "known_error": "In our tests on eleven compounds of Cr to Ni, VASP's U, which acts on other orbitals than our DFT code's, gave the d states 1 to 9 points more of the valence edge, in one made the lowest empty state another band's, and moved the d states' centre up by up to 0.4 eV and the anion's p down by up to 0.6 in the five where those were compared, while another choice of orbitals often changes a share by 10 to 60% of itself."}, "notes": ["Our DFT code projects the states on free atoms' orbitals, made orthogonal by Löwdin's method, and our own script averages over energy, so counts and shares are approximate.", "A shell's centre is the mean energy of the middle 80% of its filled states, over all its element's atoms, and its marks are the means around their 10% and 90% points. Its count includes its share of the bonds, so a formally empty shell has one too.", "What a shell has below the lowest energy that is counted, as in the 2s bands of N, O and F, is left out, so its count can be short.", "Energies are from the valence-band top, and states are counted down to −12 eV, or −17 for Ba 5p. A shell may have gaps between its marks, so its centre is a mean and needn't be a level. Weight in a distant band can pull a mark far out, and the centre too.", "The U lowers the filled states of the shell that it acts on and raises the empty ones, so these figures depend on its size.", "The shares of the highest filled and the lowest empty state are means over any states that are degenerate with them. Those within 0.3 eV can differ, since a flatter band nearby can outweigh that state.", "The rest of the states lies in shells that aren't named, such as most elements' outer s, or in no orbital, as between the atoms. Most metals' empty p shells aren't projected on, so their neighbours' counts and shares take in part of that weight.", "The empty d shell of Ba is projected on for the shares, and not for the counts.", "The d shells of Ba and La are wide enough to take in part of the neighbours' states, so their weight in the filled states can be too high.", "The f shell of La is empty in the free atom, so its count is mixed in from other states, and its weight in the filled states depends much on the projection.", "These states are calculated without spin–orbit coupling, which would split Ba 5p and W 5d.", "The remaining notes are on the crystal's structure and ground state.", "The gap in r²SCAN+U may be too narrow, but a U on Mo or W can also open a gap in a crystal that is really a metal.", "The magnetic orders were compared without spin–orbit coupling, which is strong on W, and can change which is lowest.", "r²SCAN+U can choose the wrong magnetic order, or give one to a crystal that really has none.", "A U can give moments to a compound with one d electron that really has none, as it does the metal SrVO₃, and VO₂, whose ions really pair."], "caution": "The crystal's structure or ground state is in some doubt; see the notes after the results.", "values": {"filled_shells": {"Ba 5p": {"electrons_per_atom": 5.9, "centre_eV": -13.13, "lower_mark_eV": -13.3, "upper_mark_eV": -12.6}, "La 5d": {"electrons_per_atom": 1.3, "centre_eV": -4.42, "lower_mark_eV": -6.3, "upper_mark_eV": -2.6}, "La 4f": {"electrons_per_atom": 0.3, "centre_eV": -3.5, "lower_mark_eV": -5.4, "upper_mark_eV": -2.1}, "W 5d": {"electrons_per_atom": 3.2, "centre_eV": -5.17, "lower_mark_eV": -6.3, "upper_mark_eV": -0.6}, "O 2p": {"electrons_per_atom": 5.0, "centre_eV": -3.96, "lower_mark_eV": -5.9, "upper_mark_eV": -2.7}}, "shares_within_0.3_eV_of_the_valence_band_top_percent": {"W 5d": 51, "O 2p": 35, "La 5d": 5, "Ba 5d": 5, "La 4f": 2, "the rest": 3}, "shares_within_0.3_eV_of_the_conduction_band_bottom_percent": {"W 5d": 59, "La 5d": 19, "O 2p": 10, "Ba 5d": 8, "La 4f": 1, "the rest": 3}, "shares_of_the_highest_filled_state_percent": {"W 5d": 50, "O 2p": 38, "Ba 5d": 5, "La 4f": 3, "the rest": 5}, "shares_of_the_lowest_empty_state_percent": {"W 5d": 63, "La 5d": 20, "Ba 5d": 9, "O 2p": 6, "the rest": 2}, "other_spins_edge_below_the_valence_band_top_eV": 2.4, "other_spins_edge_above_the_conduction_band_bottom_eV": 0.33, "top_and_bottom_have_opposite_spins": false}, "structure": {"cell": {"a": 6.111, "b": 6.064, "c": 10.619, "beta": 125.26}, "sites": [["Ba", "4e", 0.2509, 0.0166, 0.7491], ["La", "2a", 0, 0, 0], ["W", "2d", 0.5, 0, 0.5], ["O", "4e", 0.2131, 0.0078, 0.2703], ["O", "4e", 0.274, 0.7042, 0.0306], ["O", "4e", 0.3369, 0.2481, 0.5302]], "relaxed_in": "r²SCAN+U (U = 3 eV on W)", "starting_structure": "a calculated one from the Alexandria database"}, "ground_state": {"method": "r²SCAN+U", "program": "our DFT code", "energy_above_hull_meV_per_atom": 32, "magnetic_order": "ferromagnetic", "kind_of_order_is_decided_in_this_method": false}, "notes_on_the_results": {"notes": ["The highest energy at which Ba 5p holds most of the states is −12.93 eV, and the next band begins 6.10 eV above that.", "The remaining notes are on the crystal's structure and ground state.", "The lowest calculated mixture of competing phases rests on the fitted energy of W, with which that metal's compounds are usually off by 0.1 eV for each of its atoms, and seldom by over 0.3. Alloys and other metal-rich compounds of W are left out in r²SCAN+U, and one of them might lower the mixture.", "The magnetic order is undecided, since the lowest states are too close to rank with confidence.", "The gap depends on the order: in r²SCAN+U and on the same k-points, another state, with opposed spins and no net moment, has a gap that is 0.21 eV wider.", "The electrons with a U may settle in several states, and this is the lowest that a search found in this cell."]}, "run_times": {"this_property": ["Our DFT code, r²SCAN+U single point with density of states, 2 runs (20 atoms, 48 k-points, 567-point k-mesh for the density of states, spin-polarised): 1.7 to 1.9 min each on 16 vCPUs (AMD EPYC).", "Of these, the runs added for the analysis of the shells (methods run: r²SCAN+U) used 30 vCPU-minutes.", "Of these, the runs added for the analysis of the band edges (methods run: r²SCAN+U) used 27 vCPU-minutes.", "A calculation may also rest on runs that weren't added for it."]}}